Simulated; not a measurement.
{"formula": "PbCl2", "space_group": "Pnma", "property": "infrared spectrum", "method": {"name": "r²SCAN+rVV10, from the harmonic vibrations at Γ and the Born charges, with the response to a field in r²SCAN", "program": "our DFT code", "known_error": "In our tests of r²SCAN on 200 measured infrared and Raman lines of 41 crystals, half of the frequencies were within 1.6% and nine in ten within 7%, soft ones worst, but no intensity was compared with a measurement."}, "notes": ["By symmetry, the optical modes are 6Ag + 3B1g + 6B2g + 3B3g, seen in Raman spectra alone; 5B1u + 2B2u + 5B3u, seen in infrared spectra alone; and 3Au, seen in neither.", "The lines are at their harmonic, transverse frequencies. Stability away from Γ wasn't calculated. Intensities are areas, averaged over directions and for a mole of the formula as it's written. A relative one has the largest as 100, and is null where symmetry forbids the line. Brackets give the direction of the field that is absorbed. Only the main shares of the kinetic energy are given.", "The values leave out spin–orbit coupling.", "The remaining notes are on the crystal's structure and ground state.", "Without spin–orbit coupling, the gap in r²SCAN+rVV10 of a halide of Tl or Pb is typically about 10% too narrow.", "With spin–orbit coupling a gap in r²SCAN+rVV10 is usually too narrow, so it needn't be nearer the real one than the gap without."], "structure": {"cell": {"a": 7.564, "b": 4.52, "c": 9.05}, "sites": [["Pb", "4c", 0.2382, 0.25, 0.0966], ["Cl", "4c", 0.0207, 0.25, 0.8382], ["Cl", "4c", 0.1422, 0.25, 0.4247]], "relaxed_in": "r²SCAN+rVV10", "starting_structure": "a measured one from the Crystallography Open Database"}, "values": {"infrared_active_lines": 12, "strongest_line_cm-1": 71, "its_intensity_km_per_mol": 246, "total_intensity_km_per_mol": 715, "highest_polar_longitudinal_frequency_cm-1": 226, "lines": [{"frequency_cm-1": 26, "symmetry": "Au", "relative_intensity": null, "raman_active": false, "kinetic_energy": "Pb 93%"}, {"frequency_cm-1": 30, "symmetry": "B1u (∥ c)", "relative_intensity": 3, "raman_active": false, "kinetic_energy": "Pb 77%, Cl 23%"}, {"frequency_cm-1": 32, "symmetry": "B1g", "relative_intensity": null, "raman_active": true, "kinetic_energy": "Pb 98%"}, {"frequency_cm-1": 36, "symmetry": "B3g", "relative_intensity": null, "raman_active": true, "kinetic_energy": "Pb 98%"}, {"frequency_cm-1": 43, "symmetry": "Ag", "relative_intensity": null, "raman_active": true, "kinetic_energy": "Pb 94%"}, {"frequency_cm-1": 52, "symmetry": "B3u (∥ a)", "relative_intensity": 37, "raman_active": false, "kinetic_energy": "Pb 53%, Cl 47%"}, {"frequency_cm-1": 65, "symmetry": "Ag", "relative_intensity": null, "raman_active": true, "kinetic_energy": "Pb 98%"}, {"frequency_cm-1": 71, "symmetry": "B2u (∥ b)", "relative_intensity": 100, "raman_active": false, "kinetic_energy": "Cl 76%, Pb 24%"}, {"frequency_cm-1": 76, "symmetry": "B2g", "relative_intensity": null, "raman_active": true, "kinetic_energy": "Pb 94%"}, {"frequency_cm-1": 81, "symmetry": "B1u (∥ c)", "relative_intensity": 6, "raman_active": false, "kinetic_energy": "Cl 75%, Pb 25%"}, {"frequency_cm-1": 88, "symmetry": "B3u (∥ a)", "relative_intensity": 53, "raman_active": false, "kinetic_energy": "Pb 54%, Cl 46%"}, {"frequency_cm-1": 91, "symmetry": "B2g", "relative_intensity": null, "raman_active": true, "kinetic_energy": "Pb 96%"}, {"frequency_cm-1": 111, "symmetry": "Ag", "relative_intensity": null, "raman_active": true, "kinetic_energy": "Cl 96%"}, {"frequency_cm-1": 114, "symmetry": "Au", "relative_intensity": null, "raman_active": false, "kinetic_energy": "Cl 94%"}, {"frequency_cm-1": 114, "symmetry": "B1u (∥ c)", "relative_intensity": 72, "raman_active": false, "kinetic_energy": "Cl 78%, Pb 22%"}, {"frequency_cm-1": 125, "symmetry": "B2g", "relative_intensity": null, "raman_active": true, "kinetic_energy": "Cl 95%"}, {"frequency_cm-1": 130, "symmetry": "B3u (∥ a)", "relative_intensity": 7, "raman_active": false, "kinetic_energy": "Cl 94%"}, {"frequency_cm-1": 134, "symmetry": "B1g", "relative_intensity": null, "raman_active": true, "kinetic_energy": "Cl 100%"}, {"frequency_cm-1": 138, "symmetry": "B3g", "relative_intensity": null, "raman_active": true, "kinetic_energy": "Cl 100%"}, {"frequency_cm-1": 152, "symmetry": "Ag", "relative_intensity": null, "raman_active": true, "kinetic_energy": "Cl 99%"}, {"frequency_cm-1": 152, "symmetry": "Au", "relative_intensity": null, "raman_active": false, "kinetic_energy": "Cl 99%"}, {"frequency_cm-1": 153, "symmetry": "B3u (∥ a)", "relative_intensity": 0, "raman_active": false, "kinetic_energy": "Cl 92%"}, {"frequency_cm-1": 162, "symmetry": "B2g", "relative_intensity": null, "raman_active": true, "kinetic_energy": "Cl 98%"}, {"frequency_cm-1": 165, "symmetry": "Ag", "relative_intensity": null, "raman_active": true, "kinetic_energy": "Cl 98%"}, {"frequency_cm-1": 176, "symmetry": "B1u (∥ c)", "relative_intensity": 4, "raman_active": false, "kinetic_energy": "Cl 99%"}, {"frequency_cm-1": 177, "symmetry": "B2u (∥ b)", "relative_intensity": 6, "raman_active": false, "kinetic_energy": "Cl 99%"}, {"frequency_cm-1": 182, "symmetry": "B2g", "relative_intensity": null, "raman_active": true, "kinetic_energy": "Cl 96%"}, {"frequency_cm-1": 183, "symmetry": "B1g", "relative_intensity": null, "raman_active": true, "kinetic_energy": "Cl 99%"}, {"frequency_cm-1": 186, "symmetry": "Ag", "relative_intensity": null, "raman_active": true, "kinetic_energy": "Cl 100%"}, {"frequency_cm-1": 189, "symmetry": "B3g", "relative_intensity": null, "raman_active": true, "kinetic_energy": "Cl 99%"}, {"frequency_cm-1": 196, "symmetry": "B2g", "relative_intensity": null, "raman_active": true, "kinetic_energy": "Cl 100%"}, {"frequency_cm-1": 201, "symmetry": "B1u (∥ c)", "relative_intensity": 5, "raman_active": false, "kinetic_energy": "Cl 99%"}, {"frequency_cm-1": 226, "symmetry": "B3u (∥ a)", "relative_intensity": 0, "raman_active": false, "kinetic_energy": "Cl 95%"}]}, "ground_state": {"method": "r²SCAN+rVV10", "program": "our DFT code", "energy_above_hull_meV_per_atom": 0, "magnetic_order": "none"}, "repeats": [{"of": "the infrared spectrum", "report": ["Where the record gives no value, any figure that this repeat has for it isn't a value either.", "The force constants were calculated again, by displacements in VASP with r²SCAN+rVV10, on the first calculation's structure, with no atom relaxed again. The highest mode lies at 227 cm⁻¹. The line at 71 cm⁻¹ moves to 72. The strengths rest on Born charges from finite fields in VASP with r²SCAN+rVV10. The strongest line, at 72 cm⁻¹ and of symmetry B2u, has 244 km/mol for each formula unit. All the infrared modes together have 711, or 9.19 km/mol for each Å³. The strongest has 34% of the whole spectrum's strength."]}], "notes_on_the_results": {"notes": ["The Born charges, as means over directions and each element's atoms, are 3.57 for Pb and −1.79 for Cl."]}, "run_times": {"this_property": ["Our DFT code, r²SCAN+rVV10 finite-difference Γ-point phonons with their ground state (12 atoms, 45 k-points): 37 s on 16 vCPUs (Intel Xeon).", "Our DFT code, r²SCAN DFPT permittivity and Born charges with their ground state (12 atoms, 45 k-points, further k-points of its own for the field's response): 12 s on 16 vCPUs (AMD EPYC).", "Together these used 13 vCPU-minutes."]}}